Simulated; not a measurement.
{"formula": "Ag3Zn7Ga", "space_group": "P3m1", "property": "Bader charges", "method": {"name": "r²SCAN, with Bader's analysis of the density", "program": "our DFT code", "known_error": "In our tests on over 100 crystals, our DFT code's and VASP's mean charges of an element differed by 0.01 e in the median, and by about 0.3 e at most, in perchlorates, where our DFT code's match a calculation with all the electrons."}, "notes": ["A Bader charge is not an oxidation state: in a salt it's usually smaller, and in an alloy it also counts how the atoms share the space.", "Our own script averages the atoms' charges, and gives any maximum of the density on a bond between two like atoms of a non-metal or metalloid to those atoms.", "Electrons between the atoms, as in an electride, count as an atom's unless the density has a maximum there."], "structure": {"cell": {"a": 5.541, "c": 6.651}, "sites": [["Ag", "3d", 0.1663, 0.8337, 0], ["Zn", "1a", 0, 0, 0.3339], ["Zn", "3d", 0.5033, 0.4967, 0.3308], ["Zn", "3d", 0.8317, 0.1683, 0.663], ["Ga", "1b", "1/3", "2/3", 0.6644]], "relaxed_in": "r²SCAN", "starting_structure": "a calculated one from the Alexandria database"}, "values": {"mean_charges_e": {"Ag": -0.19, "Zn": 0.09, "Ga": -0.05}, "mean_basin_volumes_Å3": {"Ag": 18.8, "Zn": 15.0, "Ga": 15.9}}, "ground_state": {"method": "r²SCAN", "program": "our DFT code", "energy_above_hull_meV_per_atom": 99, "magnetic_order": "none"}, "run_times": {"this_property": ["Our DFT code, r²SCAN single point with Bader charges (11 atoms, 486 k-points): 80 s on 4 vCPUs (Intel Xeon)."]}}